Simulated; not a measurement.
{"formula": "Ti2O2F3", "space_group": "Cc", "property": "magnetic ground state among collinear orders", "method": {"name": "r²SCAN+U (U = 1.4 eV on Ti)", "program": "dft", "known_error": "On oxides and halides with a U in our tests, it told rightly whether a magnet has a net moment or is an antiferromagnet in 158 of 184, missed measured ordered moments by 0.3 μB on average, and gave an order to 10 of 11 that really have none. Its competing phases and elements may have used any of our builds. Put on one zero, their energies agreed within 0.13 meV per atom in nine of ten, but about one magnetic run in fifty ended in another state."}, "notes": ["The moments are spins alone, and a site's is that within a sphere whose radius is about 0.4 of its atom's shortest bond.", "A label such as Ti2 counts that element's sites, in the structure's order.", "In our tests on five chlorides and bromides, the gap in r²SCAN with a U was up to 1.5 eV too narrow. We have tested no fluoride, whose gap may be several eV too narrow.", "A U can give moments to a compound with one d electron that really has none, as it does the metal SrVO₃, and VO₂, whose ions really pair.", "With a U, an order of the d orbitals can distort a crystal far more than it really does."], "caution": "Some of these results are doubtful; see the notes after them.", "structure": {"cell": {"a": 12.618, "b": 4.791, "c": 5.479, "beta": 103.46}, "sites": [["Ti", "4a", 0, 0.2353, 0], ["Ti", "4a", 0.1934, 0.2601, 0.4136], ["O", "4a", 0.0426, 0.0611, 0.3215], ["O", "4a", 0.1334, 0.4304, 0.0664], ["F", "4a", 0.2403, 0.0659, 0.7466], ["F", "4a", 0.3487, 0.3889, 0.4541], ["F", "4a", 0.447, 0.0558, 0.188]], "relaxed_in": "r²SCAN+U (U = 1.4 eV on Ti)", "starting_structure": "a guess, made by putting other elements into another crystal's structure, and relaxing or resizing it with learned potentials"}, "values": {"magnetic_order": "ferromagnetic", "kind_of_order_is_decided_in_this_method": false, "net_moment_μB_per_formula_unit": 1.0, "magnetisation_T": 0.14, "site_moments_μB": {"Ti2": 0.64, "Ti1": 0.08}, "list_of_orders_from_another_structure_or_filling": [{"order": "parallel spins", "energy_meV_per_magnetic_atom": 0}, {"order": "spins opposed in none of the Ti–Ti pairs at 3.53 Å, none at 3.58 Å, none at 3.72 Å, all at 3.78 Å, all at 5.01 Å and all at 6.20 Å", "energy_meV_per_magnetic_atom": 2.2}, {"order": "spins opposed in half of the Ti–Ti pairs at 3.53 Å, half at 3.58 Å, half at 3.72 Å, half at 3.78 Å, all at 5.01 Å and half at 6.20 Å", "energy_meV_per_magnetic_atom": 9.2}, {"order": "spins opposed in half of the Ti–Ti pairs at 3.53 Å, half at 3.58 Å, half at 3.72 Å, half at 3.78 Å, none at 5.01 Å and half at 6.20 Å", "energy_meV_per_magnetic_atom": 9.6}]}, "ground_state": {"method": "r²SCAN+U", "program": "dft", "energy_above_hull_meV_per_atom": 15}, "notes_on_the_results": {"notes": ["By their coarse meshes of k-points, the list's energies can be several meV off.", "The runs in the list of orders had another structure, spin state or filling of the orbitals than the ground state, so their energies don't measure the coupling of its spins.", "The crystal's relaxation began in space group P-1 with 14 atoms in the primitive cell, and didn't keep that symmetry.", "The magnetic order is undecided, since the lowest states are too close to rank with confidence. One of them has opposed spins and no net moment, and the values are for another.", "This is the lowest state found from 13 collinear starts. The list's distances and energies, per magnetic atom, are from rougher runs with fewer k-points, on the structure to which parallel spins first relaxed. With the two compared states relaxed and with the full k-points, the best other state (spins opposed in none of the pairs at 3.58 Å, none at 3.72 Å and all at 6.20 Å) lies 0.7 meV per magnetic atom higher. In the rougher runs, an opposed order at +2.2 meV per magnetic atom has a gap in r²SCAN+U that is 0.19 eV wider than parallel spins'. The list leaves out further states. The atoms that count as magnetic here are half of the Ti.", "Parallel spins end 33 meV per magnetic atom lower from a later start than from their first one, which may come from another structure, other moments or another filling of the orbitals.", "The electrons with a U may settle in several states, and this is the lowest that a search found in this cell. The orbitals with a U have less symmetry than the starting structure, and the atoms were free to follow."]}}